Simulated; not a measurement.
{"formula": "ZnGa2TeSe3", "space_group": "P1", "property": "Bader charges", "method": {"name": "r²SCAN+rVV10, with Bader's analysis of the density", "program": "our DFT code", "known_error": "In our tests on over 100 crystals, our DFT code's and VASP's mean charges of an element differed by 0.01 e in the median, and by about 0.3 e at most, in perchlorates, where our DFT code's match a calculation with all the electrons."}, "notes": ["A Bader charge is not an oxidation state: in a salt it's usually smaller, and in an alloy it also counts how the atoms share the space.", "Our own script averages the atoms' charges, and gives any maximum of the density on a bond between two like atoms of a non-metal or metalloid to those atoms.", "The values leave out spin–orbit coupling.", "The remaining notes are on the crystal's structure and ground state.", "The gap in r²SCAN+rVV10 is typically 20 to 30% too narrow, by our tests.", "With spin–orbit coupling a gap in r²SCAN+rVV10 is usually too narrow, so it needn't be nearer the real one than the gap without."], "values": {"mean_charges_e": {"Zn": 0.75, "Ga": 0.97, "Te": -0.46, "Se": -0.75}, "mean_basin_volumes_Å3": {"Zn": 15.2, "Ga": 15.4, "Te": 37.0, "Se": 31.5}}, "structure": {"cell": {"a": 5.637, "b": 5.667, "c": 6.764, "alpha": 113.46, "beta": 113.7, "gamma": 91.03}, "sites": [["Zn", "1a", 0, 0, 0], ["Ga", "1a", 0.5183, 0.486, 0.0026], ["Ga", "1a", 0.7764, 0.2599, 0.5149], ["Te", "1a", 0.3804, 0.8599, 0.284], ["Se", "1a", 0.1441, 0.1124, 0.7433], ["Se", "1a", 0.6214, 0.6186, 0.7418], ["Se", "1a", 0.9036, 0.3896, 0.2647]], "relaxed_in": "r²SCAN+rVV10", "starting_structure": "a calculated one from the Open Quantum Materials Database"}, "ground_state": {"method": "r²SCAN+rVV10", "program": "our DFT code", "energy_above_hull_meV_per_atom": 13, "magnetic_order": "none"}, "run_times": {"this_property": ["Our DFT code, r²SCAN+rVV10 single point with Bader charges (7 atoms, 294 k-points): 22 s on 16 vCPUs (AMD EPYC)."]}}